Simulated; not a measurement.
{"formula": "Ag2BiAlS4", "space_group": "Pmn2_1", "property": "relaxed structure and formation energy", "method": {"name": "r²SCAN", "program": "dft", "known_error": "On compounds other than oxides and halides in our tests, it missed measured formation enthalpies by 0.06 eV per atom and volumes by 1.6% on average. Its competing phases and elements may have used any of our builds. Put on one zero, their energies agreed within 0.13 meV per atom in nine of ten, but about one magnetic run in fifty ended in another state."}, "notes": ["The values with spin–orbit coupling rest on a further run, with no atom moved. All the others leave it out. In our tests on four compounds of Pb, formation energies lay 0.12 eV per atom below measured enthalpies on average without the coupling, and 0.03 below with it.", "The hull is built from a list of measured and predicted phases of these elements, in the same method. Most of those were relaxed by a learned potential and then loosely by DFT, which in a few left the potential's cell as it was.", "In our tests the cohesive energies of 22 transition metals missed by 0.4 eV per atom on average, and a compound carries its elements' errors in proportion.", "Without spin–orbit coupling, which lowers free atoms of Tl, Pb, Bi and Po, the cohesive energy is too high.", "A label such as S1 counts that element's sites, in the structure's order.", "Our list of phases has no other structure of this formula, so none was compared.", "r²SCAN puts Cu's and Ag's filled d levels too high, so such a compound's gap is typically 0.6 to 1.1 eV too narrow, and can close.", "With spin–orbit coupling a gap in r²SCAN is usually too narrow, so it needn't be nearer the real one than the gap without."], "values": {"formation_energy_eV_per_atom": -0.56, "energy_above_hull_meV_per_atom": 56, "cohesive_energy_eV_per_atom": 3.49, "band_gap_eV": 1.45, "gap_is_direct": false, "least_direct_gap_eV": 1.65, "density_g_per_cm3": 5.04, "volume_Å3_per_atom": 23.88, "magnetic_order": "none", "formation_energy_with_spin_orbit_eV_per_atom": -0.524, "band_gap_with_spin_orbit_eV": 1.2, "least_direct_gap_with_spin_orbit_eV": 1.37, "dimensions_of_bonding": 3, "is_polar": true, "nearest_neighbours_Å": {"Al–S": 2.23, "Ag–S": 2.54, "Bi–S": 2.6}, "neighbours": {"Ag": "4 S at 2.54 to 2.60 Å [AgS₄ tetrahedron, angles 100 to 119°]", "Bi": "4 S (1 at 2.60, 1 at 2.63 and 2 at 2.78 Å) [BiS₄, with angles of 99, 102, 103 and 141°]", "Al": "4 S (2 at 2.23, 1 at 2.27 and 1 at 2.30 Å) [AlS₄ tetrahedron]", "S1": "1 Al at 2.27 Å, 2 Ag at 2.58 Å and 1 Bi at 2.63 Å", "S2": "1 Al at 2.30 Å, 2 Ag at 2.59 Å and 1 Bi at 2.60 Å", "S3": "1 Al at 2.23 Å, 2 Ag at 2.54 and 2.60 Å and 1 Bi at 2.78 Å"}, "shortest_distances_of_other_pairs_Å": {"Ag–Bi": 3.84, "Ag–Al": 3.9, "Bi–Al": 3.96}, "lowest_mixture_of_other_formulas": [{"formula": "AgAlS2", "space_group": "I-42d", "share_of_atoms": 0.5, "formation_energy_eV_per_atom": -0.913, "structure_is_from": "the Materials Project"}, {"formula": "AgBiS2", "space_group": "P3_121", "share_of_atoms": 0.5, "formation_energy_eV_per_atom": -0.32, "structure_is_from": "our own calculations"}], "energy_above_that_mixture_meV_per_atom": 56}, "structure": {"cell": {"a": 8.925, "b": 6.715, "c": 6.375}, "sites": [["Ag", "4b", 0.2522, 0.1902, 0], ["Bi", "2a", 0, 0.2893, 0.4774], ["Al", "2a", 0, 0.6643, 0.9981], ["S", "2a", 0, 0.3439, 0.8862], ["S", "2a", 0, 0.6601, 0.3584], ["S", "4b", 0.2065, 0.8218, 0.8936]], "relaxed_in": "r²SCAN", "before_relaxation": {"source": "a calculated one from the Alexandria database", "space_group": "Pmn2_1", "cell": {"a": 8.719, "b": 6.949, "c": 6.535}, "sites": [["Ag", "4b", 0.2472, 0.1891, 0], ["Bi", "2a", 0, 0.3172, 0.4759], ["Al", "2a", 0, 0.6747, 0.9915], ["S", "2a", 0, 0.3627, 0.8832], ["S", "2a", 0, 0.6759, 0.3446], ["S", "4b", 0.2108, 0.8321, 0.8848]]}}, "notes_on_the_results": {"notes": ["DFT reaches this structure both by itself and after a learned potential has taken the relaxation's first steps. No distortion of lower symmetry was looked for, except any that an order of spins or orbitals brings, so the crystal may be unstable against one.", "Through its 4 S, Ag shares corners with 4 Ag (Ag–S–Ag 105 to 121°), 4 Bi and 4 Al. Through its 4 S, Bi shares corners with 8 Ag and 4 Al. Through its 4 S, Al shares corners with 8 Ag and 4 Bi.", "The formation energy is relative to fcc Ag, rhombohedral Bi, fcc Al and orthorhombic S₈.", "No moments survive from a start with parallel spins.", "The band gap is indirect, from the zone-boundary point k = (0, 0.5, 0) to a point near k = (0.01, 0.5, 0.41). The least direct gap lies at a point near k = (0.01, 0.5, 0.41). Here k is in the reciprocal axes of the conventional cell."]}, "run_times": {"relaxation_and_ground_state": ["The learned potential PET-MAD, first guess at the structure, which DFT may not use (16 atoms): 12 s on 4 vCPUs (AMD EPYC).", "r²SCAN single point, 4 runs (16 atoms): from 12 s (3×3×3 k-mesh) to 29 s (96 k-points) on 4 vCPUs (AMD EPYC), summing to 88 s.", "r²SCAN relaxation, 2 runs (16 atoms): 32 s (3×3×3 k-mesh, 7 steps) and 34 s (24 k-points, 8 steps) on 4 vCPUs (AMD EPYC).", "r²SCAN single point with band energies, 2 runs (16 atoms, 24 k-points): 14 s (bands at 52 k-points) and 14 s (bands at 36 k-points) on 16 vCPUs (AMD EPYC).", "r²SCAN single point with band energies (16 atoms, 24 k-points, bands at 26 k-points): 28 s on 4 vCPUs (AMD EPYC).", "r²SCAN+SOC single point with band energies, 2 runs (16 atoms, 3×3×3 k-mesh): 28 s (bands at 11 k-points) and 34 s (with a search for the band edges over many further k-points) on 16 vCPUs (AMD EPYC).", "Together these used 37 vCPU-minutes."]}}